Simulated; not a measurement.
{"formula": "Ru3AlGe2", "space_group": "P4/mmm", "property": "relaxed structure and formation energy", "method": {"name": "r²SCAN", "program": "dft", "known_error": "On alloys and other crystals with few anions or none in our tests, it missed measured formation enthalpies by 0.05 eV per atom and volumes by 1.5% on average. Its competing phases and elements may have used one too. Put on one zero, their energies agreed within 0.13 meV per atom in nine of ten, but about one magnetic run in fifty ended in another state."}, "notes": ["A learned potential took the relaxation's first steps, and DFT finished it. No distortion of lower symmetry was looked for, except any that an order of spins or orbitals brings, so the crystal may be unstable against one.", "The hull is built from a list of measured and predicted phases of these elements, in the same method. Most of those were relaxed by a learned potential and then loosely by DFT, which in a few left the potential's cell as it was.", "In our tests the cohesive energies of 22 transition metals missed by 0.4 eV per atom on average, and a compound carries its elements' errors in proportion.", "The states at the Fermi level are averaged over about 0.1 eV.", "A label such as Ru1 counts that element's sites, in the structure's order.", "The formation energy is relative to hcp Ru, fcc Al and diamond Ge."], "caution": "Some of these results are doubtful; see the notes after them.", "values": {"formation_energy_eV_per_atom": -0.425, "energy_above_hull_meV_per_atom": 11, "cohesive_energy_eV_per_atom": 5.46, "band_gap_eV": 0.0, "states_at_fermi_level_per_eV_per_atom": 0.26, "unenhanced_sommerfeld_coefficient_mJ_per_K2_per_mol_of_atoms": 0.61, "density_g_per_cm3": 9.79, "volume_Å3_per_atom": 13.44, "magnetic_order": "none", "dimensions_of_bonding": 3, "is_polar": false, "nearest_neighbours_Å": {"Ru–Ge": 2.55, "Ru–Al": 2.61}, "neighbours": {"Ru1": "8 Ge at 2.62 Å and 6 Ru (2 at 2.96 and 4 at 3.00 Å)", "Ru2": "4 Ge at 2.55 Å, 4 Al at 2.61 Å and 6 Ru (1 at 2.96, 4 at 3.00 and 1 at 3.06 Å)", "Al": "8 Ru at 2.61 Å, 2 Ge at 2.94 Å and 4 Al at 3.00 Å", "Ge": "8 Ru (4 at 2.55 and 4 at 2.62 Å), 1 Al at 2.94 Å and 4 Ge at 3.00 Å"}, "lowest_mixture_of_other_formulas": [{"formula": "Ru3Al2Ge", "space_group": "Cmmm", "share_of_atoms": 0.5, "formation_energy_eV_per_atom": -0.599, "structure_is_from": "Alexandria"}, {"formula": "Ru2Ge3", "space_group": "Pbcn", "share_of_atoms": 0.417, "formation_energy_eV_per_atom": -0.326, "structure_is_from": "the Materials Project"}, {"formula": "Ru", "share_of_atoms": 0.083}], "energy_above_that_mixture_meV_per_atom": 11}, "structure": {"cell": {"a": 2.998, "c": 8.975}, "sites": [["Ru", "1a", 0, 0, 0], ["Ru", "2g", 0, 0, 0.3294], ["Al", "1d", 0.5, 0.5, 0.5], ["Ge", "2h", 0.5, 0.5, 0.1722]], "relaxed_in": "r²SCAN", "before_relaxation": {"source": "a calculated one from the Alexandria database", "space_group": "P4/mmm", "cell": {"a": 3.028, "c": 9.043}, "sites": [["Ru", "1a", 0, 0, 0], ["Ru", "2g", 0, 0, 0.3301], ["Al", "1d", 0.5, 0.5, 0.5], ["Ge", "2h", 0.5, 0.5, 0.1721]]}}, "notes_on_the_results": {"notes": ["Another structure of this formula, one built by analogy with a form of Ru₃Ga₂Al, in space group Cmmm, lies 1 meV per atom below the crystal, which counts as a tie, and has nearly the same volume.", "The relaxed crystal is itself among the listed phases, one from Alexandria.", "No lower state came from starting with parallel spins."]}, "run_times": {"relaxation_and_ground_state": ["The learned potential PET-MAD, first guess at the structure, which DFT may not use (6 atoms): 12 s on 4 vCPUs (Intel Xeon).", "r²SCAN single point, 5 runs (6 atoms): from 7 s (128 k-points, spin-polarised) to 10 s (1,152 k-points) on 4 vCPUs (AMD EPYC), summing to 42 s.", "r²SCAN relaxation (6 atoms, 486 k-points, 5 steps): 11 s on 4 vCPUs (AMD EPYC).", "r²SCAN single point with band energies (6 atoms, 486 k-points, bands at 247 k-points): 16 s on 4 vCPUs (AMD EPYC).", "Together these used 5.4 vCPU-minutes."]}}